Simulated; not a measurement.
{"subject": "A step of wet etching: the Sn–O bond of Sn(OH)₃–OSn(OH)₃, attacked in water by H₂O₂, keeping its O–O bond, with 3 further water molecules", "context": "The cluster is a free molecule that stands for one site of SnO₂, with no lattice to hold it. A metal starts with at most four neighbours here, fewer than it has in many solids, and so may react far more easily than its film. Its levels include its uptake of water, which is taken to be fast, so they aren't like for like with a nonmetal's. It can take up only the case's own few waters, which it shares with any second metal, so it may still have too few. The etchant is met in peroxide baths. Clusters and etchants are crossed systematically, so this needn't be a workable etch, and one step's rate isn't a film's etch rate.", "cluster_smiles": "[OH][Sn]([OH])([OH])[O:2][Sn:1]([OH])([OH])[OH]", "etchant_smiles": "[OH:3]O", "numbered_atoms": "1 is the centre, 2 leaves it, and 3 or an atom like it attacks. Protons on N, O, S and halogens are free to move, so the names are of the starting forms.", "total_charge": 0, "method": {"search": "A learned potential (OrbMol-v2), with a correction for the solvent that we fitted to DFT, searched at random for the complexes, intermediates and saddles, with protons passing directly or by way of the other molecules. It kept only paths on which the named etchant breaks the named bond, though a water may bind the centre too, and which leave the cluster's other bonds whole. So an attack by another of the molecules, on another bond or on a capping group may be faster. It also left out structures with a further bridge to a metal, which can be much lower. Most of that search ran on a quicker network that we taught to copy the potential, which then refined the lowest. A second search tried more of the waters on each metal, and other ways of sharing them and their protons, at the minima and saddles of the likelier paths, and a third did so again at those that then seemed to decide the barrier. DFT converged those that seemed clearly lower, and ωB97M-V chose among them. B3LYP-D4 binds each of a metal's ligands about 10 kJ/mol more weakly than ωB97M-V. That, and its liking for H₃O⁺, were then allowed for in choosing those forms, the paths and the side wells. All structures are closed shells, so no path by way of radicals, or of the solid's own electrons and holes, was searched.", "structures_and_vibrations": "B3LYP-D4 in PySCF, in a C-PCM continuum of water with SMD's radii (but at least 2 Å for metals), then converged the lowest candidates, followed each saddle downhill to both its ends by relaxations in short steps, and gave the vibrations, by differences of its forces. Its basis is def2-SVP on H to F, and def2-TZVP on heavier atoms without the main groups' f functions, with diffuse functions on N, chalcogens and halogens. Every structure, vibration and energy here is from DFT or beyond. ", "energies": "Final energies are single points by PySCF, in the def2-TZVPD basis with density fitting, in SMD's continuum of water at 25 °C, with SMD18's radii for Br and I and at least 2 Å for each metal. Elements past Kr have def2's scalar-relativistic core potentials, and there is no other relativity, no spin–orbit coupling and no counterpoise correction. The second continuum is C-PCM, with 1.2 times the van der Waals radii (1.32 Å for H, and at least 2.4 Å for metals) and no surface tensions. The values in a vacuum are on the same structures. There most ions with two or more negative charges don't bind their last electrons, which only the basis holds in. CCSD(T) is a composite estimate of its basis limit in a vacuum, with ωB97M-V's solvation energy added: Hartree–Fock in quadruple zeta, MP2's correlation extrapolated from triple and quadruple zeta (both by PySCF), and Psi4's DLPNO-CCSD(T) less its local MP2 in triple zeta, with its normal cut-offs, but for a tight one on pairs and looser ones on triples. The bases are jun-cc-pV(n+d)Z for H, B to F and Al to Cl, cc-pwCVnZ for the d block, and aug-cc-pwCVnZ less its highest diffuse shell for the heavier p block, with core potentials from Cu on. The d block's outer cores and the heavier p block's d shells are correlated, and other cores are frozen. On 14 small reactions of ours, the local approximation was 0.014 eV (0.6% of their mean size) from canonical CCSD(T) on average, and at most 0.04 eV (3%), and bound every complex a little too weakly.", "charges_and_bond_orders": "Charges, Wiberg's bond orders (both in intrinsic atomic orbitals) and frontier levels are ωB97M-V's in SMD. Atoms are numbered by their lines in that point's own structure, and angles are in degrees.", "free_energies": "A free energy adds to each method's energy the zero-point and thermal terms of a rigid rotor and harmonic oscillator, with Grimme's free-rotor entropy for soft modes, at 1 mol/L. Each state is the lowest arrangement that was found for it, with no symmetry number or entropy of conformers, so values are for one bond. Changes of conformer and of hydrogen bonds, the moves of protons away from an intermediate's centre or within the reactants' and products' complexes, and a metal's uptake of water are all taken to be fast.", "barriers_and_rates": "The barrier is the largest rise in free energy along the path, from the separate reactants, their complex, or any intermediate that is reached before that rise's top. B3LYP-D4, with estimated thermal terms, judges which minima off the path are so reached. But where such a minimum seemed deep enough to raise the barrier, and its way in lay within about 30 kJ/mol of that top, ωB97M-V at 25 °C settles it for all methods. Every method's barrier is along the path that is lowest by ωB97M-V, which needn't be its own lowest. Rates are Eyring's, with no tunnelling or recrossing. The continuum is that of pure water at 25 °C at every temperature, which is a rough stand-in for a hot or concentrated bath, and its own entropy is counted in the energy. Bringing molecules together costs a gas's entropy here, so a barrier from the separate reactants probably grows too fast with temperature, by roughly 15 kJ/mol in 100 K, and these rates give no reliable activation energy."}, "known_errors": "These calculations missed their check against measurements, in every method. On 31 measured rates of molecules in water, ωB97M-V's barriers are 13 kJ/mol (17%) off on average, which is over a hundredfold in rate. It orders 49 of 53 clearly different pairs of molecules' rates rightly, but its differences are about as far off as the measured ones are large. Against 19 etch rates of Si, Ge and their compounds, each taken as one site's barrier, it's 27 kJ/mol (30%) off, and orders only 16 of 21 clear pairs rightly, so it doesn't predict selectivities. Its 22 activation energies are 30 kJ/mol (51%) too low on average. No molecule tested an oxidation, fluoride's attack on Si, or any bond of Si or Ge but Si–O, and nothing tested HfO₂, ZrO₂, a low-k film or any III–V compound but AlN. For metals, ωB97M-V's barriers are 15 kJ/mol (29%) too low on average for eight exchanges on dissolved Al and Ga. Against nine etch rates of metals' oxides they are 44 (54%) too low, and order only 8 of 14 clear pairs rightly. In our own tests, three new searches in place of the one, with an earlier and less thorough way of following them up, moved 102 barriers by 4 kJ/mol (6%) on average, 13 of them by over 10, and by at most 26. Converging and vibrating the structures again in a triple-zeta basis on every atom moved 21 smaller cases' barriers by 1.2 kJ/mol (1.4%) on average, and by at most 4. The forces leave out the grid's response. Adding it, on a finer grid, moved 34 structures' free energies by 0.3 kJ/mol on average (0.4% of a typical barrier), and by at most 3.", "separate_reactants": {"about": "The zero of every level is the cluster alone at 1 mol/L, and the etchant together with its waters at 1 mol/L, each in the continuum. Its metal has taken up no more water there, so the other levels include any that it then binds.", "cluster": {"centre": "Sn6", "centre's_charge": 2.04, "centre's_neighbours": [{"atoms": "Sn6–O5", "group": "O(Sn), which leaves", "length_ang": 1.967, "bond_order": 0.71, "charge": -1.03, "hydrogen_bonds_accepted": 0}, {"atoms": "Sn6–O7", "group": "OH", "length_ang": 1.975, "bond_order": 0.72, "charge": -0.91, "hydrogen_bonds_accepted": 0, "angle_from_the_leaving_atom": 105}, {"atoms": "Sn6–O8", "group": "OH", "length_ang": 1.995, "bond_order": 0.66, "charge": -0.9, "hydrogen_bonds_accepted": 1, "angle_from_the_leaving_atom": 103}, {"atoms": "Sn6–O9", "group": "OH", "length_ang": 1.979, "bond_order": 0.71, "charge": -0.91, "hydrogen_bonds_accepted": 0, "angle_from_the_leaving_atom": 114}], "highest_filled_eV": -11.376, "lowest_empty_eV": -0.592}, "etchant_with_its_waters": {"molecules": "H₂O₂ + 3 H₂O", "highest_filled_eV": -10.452}}, "mechanism": "binding first: the metal takes a new group, beside its waters or in place of one, and the bond breaks afterwards", "lowest_path_found": [{"point": "the reactants' complex", "molecules": "Sn₂H₁₂O₁₀ + H₂O₂", "free_energy_at_25_C_kJ_per_mol": {"ωB97M-V": -76.6, "PBE0-D3(BJ)": -63.5, "r²SCAN-D4": -88.7, "LC-ωPBE-D3(BJ)": -72.3, "ωB97M-V in C-PCM": -87.0}, "energy_without_thermal_terms_by_ωB97M-V_kJ_per_mol": -156.1, "centre": "Sn6", "centre's_charge": 1.97, "centre's_neighbours": [{"atoms": "Sn6–O5", "group": "OH(Sn), which leaves", "length_ang": 2.126, "bond_order": 0.41, "charge": -0.86, "hydrogen_bonds_accepted": 0}, {"atoms": "Sn6–O7", "group": "OH", "length_ang": 2.017, "bond_order": 0.62, "charge": -0.96, "hydrogen_bonds_accepted": 0, "angle_from_the_leaving_atom": 94}, {"atoms": "Sn6–O8", "group": "OH₂", "length_ang": 2.189, "bond_order": 0.35, "charge": -0.73, "hydrogen_bonds_accepted": 0, "angle_from_the_leaving_atom": 83}, {"atoms": "Sn6–O9", "group": "OH", "length_ang": 2.055, "bond_order": 0.54, "charge": -0.9, "hydrogen_bonds_accepted": 1, "angle_from_the_leaving_atom": 162}, {"atoms": "Sn6–O13", "group": "OH₂", "length_ang": 2.204, "bond_order": 0.34, "charge": -0.72, "hydrogen_bonds_accepted": 0, "angle_from_the_leaving_atom": 84}, {"atoms": "Sn6–O14", "group": "OH", "length_ang": 2.016, "bond_order": 0.62, "charge": -0.96, "hydrogen_bonds_accepted": 0, "angle_from_the_leaving_atom": 92}]}, {"point": "held point 1", "what": "No lower saddle was found for this part, in which Sn6–O10 forms. In its place this is the structure relaxed with Sn6–O10 held apart, from which DFT falls to the bonded side when it's let go.", "force_left_on_that_bond_eV_per_ang": 0.02, "free_energy_at_25_C_kJ_per_mol": {"ωB97M-V": -58.8, "PBE0-D3(BJ)": -43.0, "r²SCAN-D4": -68.5, "LC-ωPBE-D3(BJ)": -55.2, "ωB97M-V in C-PCM": -62.5}, "energy_without_thermal_terms_by_ωB97M-V_kJ_per_mol": -134.0, "centre": "Sn6", "centre's_charge": 1.99, "centre's_neighbours": [{"atoms": "Sn6–O5", "group": "OH(Sn), which leaves", "length_ang": 2.16, "bond_order": 0.39, "charge": -0.85, "hydrogen_bonds_accepted": 0}, {"atoms": "Sn6–O7", "group": "OH", "length_ang": 2.023, "bond_order": 0.62, "charge": -0.96, "hydrogen_bonds_accepted": 0, "angle_from_the_leaving_atom": 172}, {"atoms": "Sn6–O8", "group": "OH", "length_ang": 2.021, "bond_order": 0.58, "charge": -0.87, "hydrogen_bonds_accepted": 1, "angle_from_the_leaving_atom": 83}, {"atoms": "Sn6–O9", "group": "OH", "length_ang": 1.998, "bond_order": 0.67, "charge": -0.94, "hydrogen_bonds_accepted": 0, "angle_from_the_leaving_atom": 91}, {"atoms": "Sn6–O10", "group": "OH(O)", "length_ang": 3.649, "bond_order": 0, "charge": -0.46, "hydrogen_bonds_accepted": 0, "angle_from_the_leaving_atom": 86}, {"atoms": "Sn6–O14", "group": "OH", "length_ang": 2.018, "bond_order": 0.6, "charge": -0.89, "hydrogen_bonds_accepted": 1, "angle_from_the_leaving_atom": 88}]}, {"point": "intermediate 1", "what": "an intermediate with the bond whole, and a new group other than water on the metal", "molecules": "Sn₂H₁₄O₁₂", "free_energy_at_25_C_kJ_per_mol": {"ωB97M-V": -79.6, "PBE0-D3(BJ)": -61.8, "r²SCAN-D4": -95.7, "LC-ωPBE-D3(BJ)": -74.7, "ωB97M-V in C-PCM": -88.8}, "energy_without_thermal_terms_by_ωB97M-V_kJ_per_mol": -154.1, "centre": "Sn6", "centre's_charge": 1.95, "centre's_neighbours": [{"atoms": "Sn6–O5", "group": "OH(Sn), which leaves", "length_ang": 2.162, "bond_order": 0.38, "charge": -0.85, "hydrogen_bonds_accepted": 0}, {"atoms": "Sn6–O7", "group": "OH", "length_ang": 2.054, "bond_order": 0.52, "charge": -0.87, "hydrogen_bonds_accepted": 1, "angle_from_the_leaving_atom": 85}, {"atoms": "Sn6–O8", "group": "OH", "length_ang": 2.029, "bond_order": 0.6, "charge": -0.97, "hydrogen_bonds_accepted": 0, "angle_from_the_leaving_atom": 168}, {"atoms": "Sn6–O9", "group": "OH", "length_ang": 2.024, "bond_order": 0.6, "charge": -0.96, "hydrogen_bonds_accepted": 0, "angle_from_the_leaving_atom": 90}, {"atoms": "Sn6–O10", "group": "OH(O)", "length_ang": 2.344, "bond_order": 0.25, "charge": -0.41, "hydrogen_bonds_accepted": 0, "angle_from_the_leaving_atom": 82}, {"atoms": "Sn6–O14", "group": "OH", "length_ang": 2.052, "bond_order": 0.55, "charge": -0.91, "hydrogen_bonds_accepted": 1, "angle_from_the_leaving_atom": 88}], "imaginary_modes_counted_as_real_per_cm": ["56i"]}, {"point": "saddle 1", "what": "Between the two ends of its descents, H24 moves from O10 to O3.", "unstable_mode_per_cm": "353i", "that_mode_mostly_changes": ["O3–H24", "O10–H24"], "free_energy_at_25_C_kJ_per_mol": {"ωB97M-V": -79.9, "PBE0-D3(BJ)": -60.6, "r²SCAN-D4": -98.4, "LC-ωPBE-D3(BJ)": -74.2, "ωB97M-V in C-PCM": -84.1}, "energy_without_thermal_terms_by_ωB97M-V_kJ_per_mol": -149.2, "note": "By ωB97M-V, with the thermal terms, it lies under a neighbouring minimum, and so is no barrier from that side.", "centre": "Sn6", "centre's_charge": 1.95, "centre's_neighbours": [{"atoms": "Sn6–O5", "group": "OH(Sn), which leaves", "length_ang": 2.133, "bond_order": 0.4, "charge": -0.85, "hydrogen_bonds_accepted": 0}, {"atoms": "Sn6–O7", "group": "OH₂", "length_ang": 2.228, "bond_order": 0.32, "charge": -0.72, "hydrogen_bonds_accepted": 0, "angle_from_the_leaving_atom": 80}, {"atoms": "Sn6–O8", "group": "OH", "length_ang": 2.022, "bond_order": 0.61, "charge": -0.96, "hydrogen_bonds_accepted": 0, "angle_from_the_leaving_atom": 165}, {"atoms": "Sn6–O9", "group": "OH", "length_ang": 2.018, "bond_order": 0.61, "charge": -0.96, "hydrogen_bonds_accepted": 0, "angle_from_the_leaving_atom": 91}, {"atoms": "Sn6–O10", "group": "OH(O)", "length_ang": 2.233, "bond_order": 0.33, "charge": -0.44, "hydrogen_bonds_accepted": 0, "angle_from_the_leaving_atom": 82}, {"atoms": "Sn6–O14", "group": "OH", "length_ang": 2.021, "bond_order": 0.6, "charge": -0.96, "hydrogen_bonds_accepted": 0, "angle_from_the_leaving_atom": 89}], "other_changing_bonds": [{"atoms": "O3–H24", "length_ang": 1.275, "bond_order": 0.36}, {"atoms": "O10–H24", "length_ang": 1.152, "bond_order": 0.48}]}, {"point": "intermediate 2", "what": "an intermediate with the bond whole, and a new group other than water on the metal", "molecules": "Sn₂H₁₄O₁₂", "free_energy_at_25_C_kJ_per_mol": {"ωB97M-V": -79.0, "PBE0-D3(BJ)": -59.3, "r²SCAN-D4": -97.4, "LC-ωPBE-D3(BJ)": -70.2, "ωB97M-V in C-PCM": -86.5}, "energy_without_thermal_terms_by_ωB97M-V_kJ_per_mol": -165.3, "centre": "Sn6", "centre's_charge": 1.94, "centre's_neighbours": [{"atoms": "Sn6–O5", "group": "OH(Sn), which leaves", "length_ang": 2.144, "bond_order": 0.39, "charge": -0.85, "hydrogen_bonds_accepted": 0}, {"atoms": "Sn6–O8", "group": "OH", "length_ang": 2.058, "bond_order": 0.53, "charge": -0.89, "hydrogen_bonds_accepted": 1, "angle_from_the_leaving_atom": 85}, {"atoms": "Sn6–O9", "group": "OH", "length_ang": 2.016, "bond_order": 0.62, "charge": -0.96, "hydrogen_bonds_accepted": 0, "angle_from_the_leaving_atom": 92}, {"atoms": "Sn6–O10", "group": "O(O)", "length_ang": 2.144, "bond_order": 0.44, "charge": -0.53, "hydrogen_bonds_accepted": 1, "angle_from_the_leaving_atom": 84}, {"atoms": "Sn6–O13", "group": "OH₂", "length_ang": 2.268, "bond_order": 0.29, "charge": -0.72, "hydrogen_bonds_accepted": 0, "angle_from_the_leaving_atom": 82}, {"atoms": "Sn6–O14", "group": "OH", "length_ang": 2.021, "bond_order": 0.62, "charge": -0.95, "hydrogen_bonds_accepted": 0, "angle_from_the_leaving_atom": 173}]}, {"point": "saddle 2", "what": "Between the two ends of its descents, Sn6–O5 breaks.", "unstable_mode_per_cm": "107i", "that_mode_mostly_changes": ["O5–Sn6"], "free_energy_at_25_C_kJ_per_mol": {"ωB97M-V": -38.5, "PBE0-D3(BJ)": -26.0, "r²SCAN-D4": -57.7, "LC-ωPBE-D3(BJ)": -32.9, "ωB97M-V in C-PCM": -48.2}, "energy_without_thermal_terms_by_ωB97M-V_kJ_per_mol": -109.4, "centre": "Sn6", "centre's_charge": 1.96, "centre's_neighbours": [{"atoms": "Sn6–O5", "group": "OH(Sn), which leaves", "length_ang": 3.296, "bond_order": 0.04, "charge": -0.88, "hydrogen_bonds_accepted": 1}, {"atoms": "Sn6–O7", "group": "OH", "length_ang": 2.029, "bond_order": 0.62, "charge": -0.95, "hydrogen_bonds_accepted": 0, "angle_from_the_leaving_atom": 102}, {"atoms": "Sn6–O8", "group": "OH", "length_ang": 2.022, "bond_order": 0.58, "charge": -0.87, "hydrogen_bonds_accepted": 1, "angle_from_the_leaving_atom": 78}, {"atoms": "Sn6–O9", "group": "OH₂", "length_ang": 2.167, "bond_order": 0.38, "charge": -0.73, "hydrogen_bonds_accepted": 0, "angle_from_the_leaving_atom": 69}, {"atoms": "Sn6–O10", "group": "O(O)", "length_ang": 2.057, "bond_order": 0.59, "charge": -0.57, "hydrogen_bonds_accepted": 0, "angle_from_the_leaving_atom": 61}, {"atoms": "Sn6–O14", "group": "OH", "length_ang": 2.003, "bond_order": 0.65, "charge": -0.94, "hydrogen_bonds_accepted": 0, "angle_from_the_leaving_atom": 155}]}, {"point": "the products' complex", "molecules": "SnH₈O₇ + SnH₆O₅", "free_energy_at_25_C_kJ_per_mol": {"ωB97M-V": -51.5, "PBE0-D3(BJ)": -39.0, "r²SCAN-D4": -68.6, "LC-ωPBE-D3(BJ)": -45.8, "ωB97M-V in C-PCM": -49.1}, "energy_without_thermal_terms_by_ωB97M-V_kJ_per_mol": -131.1, "centre": "Sn6", "centre's_charge": 1.94, "centre's_neighbours": [{"atoms": "Sn6–O5", "group": "OH₂(Sn), which leaves", "length_ang": 4.117, "bond_order": 0, "charge": -0.73, "hydrogen_bonds_accepted": 0}, {"atoms": "Sn6–O7", "group": "OH", "length_ang": 2.025, "bond_order": 0.6, "charge": -0.96, "hydrogen_bonds_accepted": 0}, {"atoms": "Sn6–O8", "group": "OH", "length_ang": 2.028, "bond_order": 0.6, "charge": -0.97, "hydrogen_bonds_accepted": 0}, {"atoms": "Sn6–O9", "group": "OH₂", "length_ang": 2.242, "bond_order": 0.31, "charge": -0.72, "hydrogen_bonds_accepted": 0}, {"atoms": "Sn6–O10", "group": "O(O)", "length_ang": 2.117, "bond_order": 0.45, "charge": -0.52, "hydrogen_bonds_accepted": 1}, {"atoms": "Sn6–O13", "group": "OH₂", "length_ang": 2.231, "bond_order": 0.31, "charge": -0.72, "hydrogen_bonds_accepted": 0}, {"atoms": "Sn6–O14", "group": "OH", "length_ang": 2.018, "bond_order": 0.61, "charge": -0.96, "hydrogen_bonds_accepted": 0}], "imaginary_modes_counted_as_real_per_cm": ["14i"]}], "barrier": {"at_25_C_kJ_per_mol": {"ωB97M-V": 41.2, "PBE0-D3(BJ)": 37.6, "r²SCAN-D4": 39.8, "LC-ωPBE-D3(BJ)": 41.9, "ωB97M-V in C-PCM": 40.6}, "range_over_the_methods_kJ_per_mol": 4.3, "that_range_as_percent_of_ωB97M-V's_barrier": 10, "by_ωB97M-V_it_runs": "from intermediate 1 to saddle 2", "its_parts_by_ωB97M-V_kJ_per_mol": {"energy_in_a_vacuum": 39.6, "the_continuum": 5.1, "zero_point_energy": -2.4, "thermal_enthalpy": -0.6, "minus_T_times_entropy": -0.6}, "the_same_rise_by_the_structures'_B3LYP-D4_kJ_per_mol": 34.2}, "rates": [{"celsius": 25, "barrier_by_ωB97M-V_kJ_per_mol": 41.2, "log10_of_the_rate_per_second_with_1_mol_per_L_of_etchant": {"ωB97M-V": 5.6, "PBE0-D3(BJ)": 6.2, "r²SCAN-D4": 5.8, "LC-ωPBE-D3(BJ)": 5.5, "ωB97M-V in C-PCM": 5.7}}, {"celsius": 80, "barrier_by_ωB97M-V_kJ_per_mol": 41.1, "log10_of_the_rate_per_second_with_1_mol_per_L_of_etchant": {"ωB97M-V": 6.8, "PBE0-D3(BJ)": 7.4, "r²SCAN-D4": 7.1, "LC-ωPBE-D3(BJ)": 6.7, "ωB97M-V in C-PCM": 6.9}}], "another_path": {"mechanism": "binding first: the metal takes a new group, beside its waters or in place of one, and the bond breaks afterwards", "points": ["the reactants' complex", "held point 1", "intermediate 1", {"point": "saddle 3", "what": "Between the two ends of its descents, Sn6–O5 breaks and H16 moves from O10 to O3.", "unstable_mode_per_cm": "62i", "that_mode_mostly_changes": ["O5–Sn6"], "free_energy_at_25_C_kJ_per_mol": {"ωB97M-V": -35.8, "PBE0-D3(BJ)": -19.1, "r²SCAN-D4": -52.1, "LC-ωPBE-D3(BJ)": -29.1, "ωB97M-V in C-PCM": -41.2}, "energy_without_thermal_terms_by_ωB97M-V_kJ_per_mol": -110.0, "centre": "Sn6", "centre's_charge": 1.95, "centre's_neighbours": [{"atoms": "Sn6–O5", "group": "OH(Sn), which leaves", "length_ang": 3.101, "bond_order": 0.05, "charge": -0.93, "hydrogen_bonds_accepted": 0}, {"atoms": "Sn6–O7", "group": "OH", "length_ang": 2.027, "bond_order": 0.6, "charge": -0.92, "hydrogen_bonds_accepted": 1, "angle_from_the_leaving_atom": 61}, {"atoms": "Sn6–O8", "group": "OH", "length_ang": 2.021, "bond_order": 0.62, "charge": -0.96, "hydrogen_bonds_accepted": 0, "angle_from_the_leaving_atom": 80}, {"atoms": "Sn6–O9", "group": "OH", "length_ang": 2.051, "bond_order": 0.53, "charge": -0.86, "hydrogen_bonds_accepted": 2, "angle_from_the_leaving_atom": 78}, {"atoms": "Sn6–O10", "group": "O(O)", "length_ang": 2.129, "bond_order": 0.44, "charge": -0.52, "hydrogen_bonds_accepted": 1, "angle_from_the_leaving_atom": 86}, {"atoms": "Sn6–O14", "group": "OH", "length_ang": 2.007, "bond_order": 0.65, "charge": -0.94, "hydrogen_bonds_accepted": 0, "angle_from_the_leaving_atom": 173}], "other_changing_bonds": [{"atoms": "O3–H16", "length_ang": 1.036, "bond_order": 0.63}, {"atoms": "O10–H16", "length_ang": 1.496, "bond_order": 0.2}]}, "the products' complex"], "barrier_at_25_C_kJ_per_mol": {"ωB97M-V": 43.8, "PBE0-D3(BJ)": 44.4, "r²SCAN-D4": 45.4, "LC-ωPBE-D3(BJ)": 45.6, "ωB97M-V in C-PCM": 47.6}}, "net_reaction": {"about": "That bond's reaction with the neutral reagent, between separate molecules in the continuum with no explicit water, each at 1 mol/L but for water, which is pure. Against eight measured equilibria, ωB97M-V's net reactions are 28 kJ/mol (109%) too favourable for the four in which HF replaces a borate's OH, and 6 (47%) off on average for the rest.", "smiles": "OO + [OH][Sn]([OH])([OH])[O][Sn]([OH])([OH])[OH] >> O[O][Sn]([OH])([OH])[OH] + [OH][Sn]([OH])([OH])[OH]", "free_energy_at_25_C_kJ_per_mol": {"ωB97M-V": 8.7, "PBE0-D3(BJ)": 9.1, "r²SCAN-D4": 5.0, "LC-ωPBE-D3(BJ)": 11.4, "CCSD(T)": 12.4, "ωB97M-V in C-PCM": 11.3}, "energy_without_thermal_terms_by_ωB97M-V_kJ_per_mol": 29.5}, "other_saddles_or_held_points": {"about": "These are the structures' own B3LYP-D4 energies, with no thermal terms, above the reactants' complex. None is on the paths above.", "list": [{"between": ["the reactants' complex", "intermediate 2"], "is_a_saddle": true, "energy_kJ_per_mol": 44.4, "changing_bonds_ang": ["Sn–O 2.90", "O–H 1.02", "O–H 1.54"]}, {"between": ["the products' complex", "an intermediate with the bond whole, and a new group other than water on the metal"], "is_a_saddle": true, "energy_kJ_per_mol": 50.2, "changing_bonds_ang": ["Sn–O 2.33", "O–Sn 2.69"]}, {"between": ["intermediate 2", "an intermediate with the bond whole, and a new group other than water on the metal"], "is_a_saddle": true, "energy_kJ_per_mol": 50.9, "changing_bonds_ang": ["O–Sn 2.47", "O–H 1.22", "O–H 1.21", "O–H 1.02"]}, {"between": ["intermediate 1", "an intermediate with the bond whole, and a new group other than water on the metal"], "is_a_saddle": true, "energy_kJ_per_mol": 62.1, "changing_bonds_ang": ["O–Sn 2.46", "O–H 1.22", "O–H 1.02", "O–H 1.20", "O–H 1.59"]}]}, "starts_in_the_search": 8311, "series": ["M(OH)₃–OM(OH)₃, in which what changes is the element M", "Sn(OH)₃ bound to a metal through O, in which what changes is the group that leaves", "Sn(OH)₃–OSn(OH)₃ with each etchant"], "structures_ang": {"the separate cluster": ["O -0.421 2.334 -2.634", "Sn 0.180 0.632 -1.827", "O -1.184 -0.805 -1.900", "O 1.748 0.266 -2.974", "O 0.705 0.895 0.064", "Sn 0.072 -0.106 1.635", "O -0.636 1.274 2.857", "O -1.339 -1.302 0.886", "O 1.493 -1.067 2.622", "H -1.204 2.687 -2.177", "H -1.347 -1.128 -0.982", "H 2.152 -0.593 -2.761", "H -0.697 0.946 3.771", "H -1.331 -2.187 1.290", "H 1.810 -1.846 2.132"], "the reactants' complex": ["O 3.333 2.472 -0.888", "Sn 1.453 2.060 -0.238", "O 0.904 3.905 0.301", "O 0.751 1.270 -1.960", "O -0.474 1.510 0.516", "Sn -1.574 -0.296 0.732", "O -3.284 0.488 0.006", "O -0.847 -0.655 -1.301", "O -2.095 -2.284 0.731", "O 0.035 -3.596 0.045", "O 0.268 -3.141 -1.300", "O 2.141 0.719 1.104", "O 0.352 -1.109 1.429", "O -2.085 0.169 2.626", "H 3.324 3.155 -1.578", "H 1.639 4.526 0.165", "H 1.464 1.115 -2.601", "H 1.136 -0.474 1.313", "H -0.423 -1.545 -1.403", "H -2.908 -2.431 0.222", "H -0.199 0.042 -1.649", "H -1.397 -0.108 3.249", "H -0.873 2.220 1.045", "H -0.875 -3.199 0.265", "H -3.284 0.475 -0.964", "H -0.145 -3.831 -1.851", "H 0.582 -1.967 1.013", "H 3.080 0.510 0.971"], "held point 1": ["O -3.336 -1.481 0.581", "Sn -1.763 -0.023 -0.157", "O -0.741 -1.716 -0.585", "O -2.962 1.396 0.616", "O -0.133 1.291 -0.458", "Sn 1.979 1.270 -0.010", "O 3.899 1.040 0.584", "O 1.328 0.791 1.843", "O 2.115 3.226 -0.394", "O 1.607 -2.327 0.480", "O 2.389 -2.510 -0.723", "O -0.952 -0.326 1.859", "O -2.519 0.121 -2.022", "O 2.229 0.024 -1.578", "H -4.236 -1.114 0.638", "H -0.728 -1.881 -1.541", "H -2.719 1.595 1.534", "H -3.406 -2.301 0.060", "H 2.036 0.404 2.382", "H 1.266 3.613 -0.663", "H -3.161 0.846 -2.084", "H 1.417 -0.013 -2.111", "H -0.347 1.929 -1.160", "H 0.698 -2.112 0.116", "H -0.008 0.074 1.938", "H 2.435 -1.579 -1.083", "H 4.499 1.026 -0.178", "H -0.886 -1.262 2.114"], "intermediate 1": ["O -3.610 -1.261 0.606", "Sn -1.947 -0.286 0.015", "O -0.832 -1.975 0.265", "O -2.949 1.387 -0.488", "O -0.117 0.561 -0.636", "Sn 1.893 0.772 0.134", "O 0.983 1.027 1.957", "O 3.705 0.603 1.031", "O 1.926 2.695 -0.496", "O 1.612 -1.504 0.622", "O 2.272 -2.327 -0.363", "O -1.422 0.347 2.018", "O -2.214 -0.999 -2.104", "O 2.588 -0.053 -1.612", "H -4.379 -0.670 0.594", "H -1.245 -2.598 0.884", "H -2.345 2.127 -0.660", "H -2.259 -0.296 -2.777", "H 4.402 0.484 0.367", "H 1.545 3.283 0.176", "H -1.533 -1.625 -2.409", "H 1.953 0.073 -2.335", "H -0.249 1.197 -1.358", "H 0.608 -1.754 0.513", "H 1.530 0.702 2.690", "H 2.469 -1.636 -1.065", "H -0.418 0.648 2.068", "H -1.966 1.077 2.362"], "saddle 1": ["O -3.154 -1.934 -0.846", "Sn -1.248 -1.401 -0.450", "O -1.393 -1.077 1.617", "O -1.545 0.614 -0.832", "O 0.790 -0.849 -0.109", "Sn 1.762 0.839 0.759", "O 0.729 1.817 -0.955", "O 2.258 2.684 1.423", "O 3.391 0.556 -0.398", "O -0.161 0.986 1.884", "O -1.115 1.982 1.468", "O -0.695 -1.458 -2.655", "O -0.734 -3.348 -0.410", "O 2.369 -0.342 2.282", "H -3.716 -1.155 -0.978", "H -2.310 -0.991 1.924", "H -2.278 0.783 -1.443", "H 0.616 2.775 -0.835", "H 1.585 3.024 2.034", "H 3.294 1.003 -1.254", "H 0.171 -3.459 -0.082", "H 2.752 0.195 2.993", "H 1.410 -1.342 -0.671", "H -0.758 0.001 1.862", "H -0.200 1.420 -1.063", "H -1.453 1.602 0.611", "H -0.175 -2.239 -2.914", "H -0.192 -0.683 -2.965"], "intermediate 2": ["O -3.366 -1.541 -1.108", "Sn -1.455 -0.906 -1.062", "O -2.103 0.072 0.818", "O -1.620 0.985 -1.815", "O 0.586 -0.319 -0.761", "Sn 1.571 0.489 0.962", "O -0.869 -2.395 0.454", "O 0.577 -0.976 2.013", "O 3.285 -0.470 0.509", "O -0.170 1.731 1.111", "O -0.360 2.599 -0.034", "O -0.900 -2.055 -2.626", "O 2.149 2.095 -0.532", "O 2.502 1.456 2.473", "H -3.488 -2.181 -1.827", "H -1.408 0.765 1.087", "H -2.548 1.232 -1.960", "H -0.373 -3.142 0.076", "H 1.148 -1.407 2.668", "H 3.142 -1.097 -0.217", "H 1.311 2.626 -0.577", "H 1.899 2.090 2.891", "H 0.921 0.087 -1.578", "H -2.232 -0.515 1.582", "H -0.249 -1.938 1.141", "H -0.853 2.033 -0.704", "H 2.847 2.689 -0.208", "H 0.057 -2.008 -2.776"], "saddle 2": ["O 0.575 -3.080 -1.586", "Sn 0.094 -2.005 0.057", "O -0.681 -0.877 1.810", "O 1.878 -1.042 0.370", "O -0.563 -0.467 -1.093", "Sn 0.213 2.578 -0.098", "O -1.619 3.430 0.084", "O -0.009 1.606 1.662", "O 1.997 1.365 -0.307", "O -0.131 2.257 -2.100", "O 0.642 1.192 -2.694", "O 0.336 -3.559 1.323", "O -2.096 -2.694 -0.026", "O 1.435 4.145 0.152", "H 0.992 -3.919 -1.337", "H -1.644 -0.930 1.928", "H 2.286 -1.259 1.223", "H -1.888 3.872 -0.737", "H -0.647 2.086 2.216", "H 2.163 1.270 -1.266", "H -2.505 -2.656 -0.909", "H 0.919 4.960 0.266", "H -1.511 -0.285 -1.008", "H 0.224 0.398 -2.246", "H 1.937 0.376 0.038", "H -0.445 0.114 1.746", "H -2.219 -3.608 0.286", "H 0.264 -3.268 2.246"], "the products' complex": ["O -0.834 1.353 -1.799", "Sn 0.658 0.151 -2.408", "O 0.711 -1.439 -1.148", "O 2.221 0.751 -3.483", "O 1.711 1.226 -0.815", "Sn -0.772 0.085 2.265", "O -0.378 1.563 3.592", "O -0.314 -1.597 3.302", "O -1.344 -1.154 0.486", "O 1.174 0.186 1.435", "O 1.797 -1.112 1.321", "O -0.246 -0.758 -3.970", "O -1.189 1.681 0.764", "O -2.727 0.105 2.759", "H -1.658 1.165 -2.278", "H 0.685 -2.285 -1.626", "H 2.141 0.426 -4.395", "H 0.577 1.646 3.738", "H 0.528 -1.938 2.957", "H -1.701 -2.021 0.744", "H -0.735 2.515 0.969", "H -3.285 -0.215 2.033", "H 1.485 0.869 0.126", "H 2.679 1.205 -0.899", "H -0.594 -1.333 -0.159", "H 1.522 -1.387 0.408", "H -1.046 1.511 -0.225", "H -1.065 -1.200 -3.695"], "saddle 3": ["O 0.075 -3.159 -1.749", "Sn -0.185 -1.966 -0.141", "O -0.532 -0.817 1.685", "O 1.811 -1.119 -0.273", "O -0.897 -0.410 -1.173", "Sn 0.075 2.409 -0.323", "O -1.888 1.953 -0.106", "O -0.083 2.696 -2.318", "O 1.846 1.408 -0.582", "O 0.269 1.583 1.630", "O 1.626 1.603 2.136", "O 0.414 -3.361 1.174", "O -2.308 -2.650 0.214", "O 0.501 4.254 0.343", "H -0.259 -2.730 -2.553", "H -0.185 0.159 1.685", "H 2.394 -1.325 0.478", "H -2.147 1.942 0.830", "H -0.965 3.029 -2.547", "H 2.336 1.691 -1.370", "H -2.914 -2.500 -0.534", "H 0.517 4.887 -0.393", "H -1.523 0.162 -0.683", "H 2.153 1.389 1.335", "H 1.843 -0.099 -0.416", "H -0.202 -1.248 2.491", "H -2.396 -3.592 0.447", "H 0.626 -4.188 0.714"]}, "run_times": ["search by a learned potential (OrbMol-v2) plus a model of solvation (28 atoms): 655 s on 32 vCPUs (AMD EPYC).", "convergence of saddles, with the descents to their ends, by B3LYP-D4 in C-PCM water, in PySCF, 16 runs (28 atoms): 386 to 1,485 s each on 16 vCPUs (AMD EPYC, Intel Xeon).", "relaxation of the lowest candidates by B3LYP-D4 in C-PCM water, in PySCF, 7 runs (28 atoms): 241 to 778 s each on 16 vCPUs (AMD EPYC, Intel Xeon).", "search by a learned potential (OrbMol-v2) plus a model of solvation, 5 runs (13 to 28 atoms): 121 to 2,241 s each on 16 vCPUs (AMD EPYC, Intel Xeon).", "vibrations by B3LYP-D4 in C-PCM water, in PySCF, 11 runs (28 atoms): 719 to 1,608 s each on 32 vCPUs (AMD EPYC, Intel Xeon).", "def2-TZVPD single points in PySCF, in four functionals in SMD water, and in ωB97M-V also in C-PCM and a vacuum, 17 runs (28 atoms): 784 to 1,424 s each on 8 vCPUs (AMD EPYC, Intel Xeon).", "relaxation of the lowest candidates by B3LYP-D4 in C-PCM water, in PySCF (15 atoms): 288 s on 8 vCPUs (AMD EPYC).", "vibrations by B3LYP-D4 in C-PCM water, in PySCF (15 atoms): 254 s on 16 vCPUs (AMD EPYC).", "relaxation of the lowest candidates by B3LYP-D4 in C-PCM water, in PySCF, 4 runs (4 to 13 atoms): 19 to 162 s each on 4 vCPUs (AMD EPYC).", "vibrations by B3LYP-D4 in C-PCM water, in PySCF, 4 runs (4 to 13 atoms): 13 to 184 s each on 4 vCPUs (AMD EPYC, Intel Xeon).", "search by a learned potential (OrbMol-v2) plus a model of solvation, 3 runs (4 to 10 atoms): 60 to 230 s each on 4 vCPUs (AMD EPYC).", "def2-TZVPD single points in PySCF, in four functionals in SMD water, and in ωB97M-V also in C-PCM and a vacuum, 5 runs (4 to 15 atoms): 22 to 378 s each on 4 vCPUs (AMD EPYC, Intel Xeon)."]}